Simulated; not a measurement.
{"formula": "C16H8Br2O4", "space_group": "C2/c", "property": "band gap", "method": {"name": "HSE06, without phonons or spin–orbit coupling, but for the values that name the coupling", "program": "dft", "known_error": "In our tests on crystals of molecules or rare-gas atoms, HSE06's gap was 2 to 4.6 eV narrower than our G₀W₀'s and 3.8 narrower than one measured band gap, though 0.3 above one edge of absorption."}, "notes": ["HSE06's band edges were sought on its k-mesh, at points where the ground state's bands lie at or near their edges, and where its own levels pointed to a narrower gap. So a place that symmetry doesn't fix is usually taken from those bands, and is only rough.", "Coordinates of k are in the reciprocal axes of the conventional cell."], "values": {"band_gap_eV": 4.35, "gap_type": "indirect, but nearly direct", "valence_top_at": "zone-boundary point k = (0.5, 0.5, 0)", "conduction_bottom_at": "near k = (0, 0.58, 0)", "least_direct_gap_eV": 4.36, "least_direct_gap_at": "zone-boundary point k = (0.5, 0.5, 0)", "band_gap_with_spin_orbit_eV": 4.35}, "structure": {"cell": {"a": 13.168, "b": 7.733, "c": 14.031, "beta": 107.39}, "sites": [["C", "8f", 0.0016, 0.0649, 0.1289], ["C", "8f", 0.0374, 0.2241, 0.097], ["C", "8f", 0.0399, 0.2274, 0.7236], ["C", "8f", 0.0423, 0.3416, 0.4179], ["C", "8f", 0.0603, 0.0948, 0.6586], ["C", "8f", 0.0999, 0.1003, 0.3705], ["C", "8f", 0.1125, 0.3544, 0.727], ["C", "8f", 0.1442, 0.1542, 0.6298], ["H", "8f", 0.0509, 0.4748, 0.4412], ["H", "8f", 0.1295, 0.4756, 0.7666], ["H", "8f", 0.1597, 0.0261, 0.3506], ["H", "8f", 0.186, 0.1051, 0.5803], ["O", "8f", 0.127, 0.2668, 0.3982], ["O", "8f", 0.1761, 0.3117, 0.6703], ["Br", "8f", 0.1693, 0.2676, 0.0769]], "relaxed_in": "r²SCAN+rVV10", "starting_structure": "a measured one from the Crystallography Open Database"}, "ground_state": {"method": "r²SCAN+rVV10", "program": "dft", "energy_above_hull_meV_per_atom": 394, "band_gap_eV": 3.54, "magnetic_order": "none"}, "notes_on_the_results": {"notes": ["At their nearest, the two edges' k-points lie 0.26 Å⁻¹ apart.", "Spin–orbit coupling doesn't change the gap in r²SCAN on this structure, and so is taken not to change HSE06's.", "The remaining notes are on the crystal's structure and ground state.", "Its volume ends 5% smaller than in the measured structure from which it began. The calculation leaves out thermal and zero-point expansion."]}, "run_times": {"this_property": ["HSE06 single point with band energies (60 atoms, 15 k-points, bands at 6 k-points): 92 s on 32 vCPUs (Intel Xeon).", "r²SCAN single point, 2 runs (60 atoms): 5 s (18 k-points) and 26 s (64 k-points) on 16 vCPUs.", "r²SCAN single point with band energies, 3 runs (60 atoms, 18 k-points): from 19 s (bands at 50 k-points) to 25 s (bands at 24 k-points) on 16 vCPUs (Intel Xeon), summing to 67 s.", "r²SCAN+SOC single point with band energies (60 atoms, 18 k-points, with a search for the band edges over many further k-points): 54 s on 16 vCPUs (Intel Xeon).", "Together these used 90 vCPU-minutes.", "Of these, the runs added for a study of the band edges with spin–orbit coupling (methods run: r²SCAN, r²SCAN+SOC) used 41 vCPU-minutes.", "A calculation may also rest on runs that weren't added for it."]}}